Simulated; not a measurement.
{"formula": "Ba4TeSe3", "space_group": "Pmmm", "property": "Seebeck coefficient against doping and temperature", "of": {"carriers": "electrons"}, "method": {"name": "Boltzmann equation at a constant relaxation time, on HSE06's bands with spin–orbit coupling, as our own script fitted them to its levels and r²SCAN's", "program": "The DFT code and BoltzTraP2 26.3.1", "known_error": "In our only tests with gaps over 1 eV in r²SCAN, on three oxides and TiCoSb, whose gaps reach 2.2 eV, it fell short of all 14 measured coefficients, typically by a third. Our checks add no k-points between the lines that a note describes, so a value can occasionally be off by several times what they show, above all where many bands cross near an edge, as in a supercell."}, "notes": ["Each mass is that of one parabolic band with as many electrons and the same conductivity or Seebeck coefficient.", "The values without an axis are for grains of all orientations side by side.", "While one sign of carrier conducts, the coefficient depends on how the relaxation time changes with energy, and not on its length. The second set of values has scattering in proportion to the density of states, which in doped crystals missed measurements by more, nearly always falling short, and sometimes had the wrong sign.", "The highest power factor is sought among the dopings of 10¹⁷ to 10²¹ per cm³ that give the coefficient the carriers' own sign, and leave the Fermi level within 0.5 eV of the gap.", "Doping only moves the Fermi level in the static crystal's bands, which is crude at 10²¹ per cm³. Phonon drag and polarons are left out, and whether the crystal can be so doped or so heated isn't calculated.", "The remaining notes are on the crystal's structure and ground state.", "The gap in r²SCAN+rVV10 is typically 20 to 30% too narrow, by our tests.", "With spin–orbit coupling a gap in r²SCAN+rVV10 is usually too narrow, so it needn't be nearer the real one than the gap without."], "values": {"net_doping_per_cm3": [1e+18, 1e+19, 1e+20, 1e+21], "seebeck_coefficient_microvolt_per_K": {"300 K": [-492, -297, -122, -30], "600 K": [-582, -385, -196, -60], "900 K": [-635, -437, -244, -86]}, "seebeck_coefficient_with_scattering_by_density_of_states_microvolt_per_K": {"300 K": [-441, -249, -89, -17], "600 K": [-534, -338, -154, -36], "900 K": [-587, -389, -199, -55]}, "seebeck_coefficient_by_axis_microvolt_per_K": {"a": {"300 K": [-494, -298, -123, -30], "600 K": [-584, -386, -197, -61], "900 K": [-636, -439, -245, -89]}, "b": {"300 K": [-488, -293, -121, -31], "600 K": [-581, -383, -195, -60], "900 K": [-634, -437, -244, -86]}, "c": {"300 K": [-495, -299, -123, -30], "600 K": [-583, -386, -196, -57], "900 K": [-635, -437, -244, -82]}}, "conductivity_over_relaxation_time_1e18_per_ohm_m_s": {"300 K": [0.069, 0.69, 6.8, 63], "600 K": [0.068, 0.68, 6.7, 62], "900 K": [0.066, 0.66, 6.6, 62]}, "conductivity_over_relaxation_time_by_axis_1e18_per_ohm_m_s": {"a": {"300 K": [0.067, 0.68, 6.8, 63], "600 K": [0.067, 0.67, 6.7, 63], "900 K": [0.066, 0.66, 6.6, 62]}, "b": {"300 K": [0.071, 0.71, 6.9, 63], "600 K": [0.069, 0.69, 6.8, 63], "900 K": [0.067, 0.67, 6.6, 62]}, "c": {"300 K": [0.068, 0.68, 6.8, 63], "600 K": [0.068, 0.68, 6.7, 62], "900 K": [0.066, 0.66, 6.6, 61]}}, "fermi_level_above_the_conduction_band_bottom_eV": {"300 K": [-0.08, -0.02, 0.08, 0.35], "600 K": [-0.21, -0.09, 0.05, 0.35], "900 K": [-0.37, -0.19, 0.0, 0.34]}, "conductivity_mass_in_electron_masses": {"300 K": [0.41, 0.41, 0.41, 0.45], "600 K": [0.42, 0.42, 0.42, 0.45], "900 K": [0.42, 0.42, 0.43, 0.46]}, "seebeck_mass_in_electron_masses": {"300 K": [0.99, 0.99, 1.0, 1.0], "600 K": [1.0, 1.0, 1.0, 1.0], "900 K": [1.0, 1.0, 1.0, 1.0]}, "highest_power_factor_over_relaxation_time_1e10_W_per_m_K2_s": {"300 K": 10, "600 K": 28, "900 K": 51}, "doping_at_that_power_factor_per_cm3": {"300 K": 9e+19, "600 K": 2e+20, "900 K": 4e+20}, "seebeck_coefficient_at_that_power_factor_microvolt_per_K": {"300 K": -132, "600 K": -133, "900 K": -138}, "gap_of_these_bands_eV": 2.35}, "structure": {"cell": {"a": 4.738, "b": 6.729, "c": 9.503}, "sites": [["Ba", "1a", 0, 0, 0], ["Ba", "1c", 0, 0, 0.5], ["Ba", "2t", 0.5, 0.5, 0.2625], ["Te", "1e", 0, 0.5, 0], ["Se", "1g", 0, 0.5, 0.5], ["Se", "2s", 0.5, 0, 0.253]], "relaxed_in": "r²SCAN+rVV10", "starting_structure": "a calculated one from the Open Quantum Materials Database"}, "ground_state": {"method": "r²SCAN+rVV10", "program": "dft", "energy_above_hull_meV_per_atom": 19, "magnetic_order": "none"}, "notes_on_the_results": {"notes": ["The bands are r²SCAN's, corrected by a fit to HSE06's own levels at 38 k-points. Near the edges the fit misses a point that is left out of it by about 2 meV, on average.", "The bands have a gap of 2.35 eV, against a gap of 1.97 eV in r²SCAN with spin–orbit coupling.", "Within 0.3 eV of their bottom, the conduction bands have minima at the zone-boundary point k = (0.5, 0, 0) (one valley, shared by 2 bands) and at Γ (one valley, 0.01 eV higher). Here k is in the reciprocal axes of the conventional cell. Valleys with a barrier of under 15 meV between them count as one. Where two bands cross, the interpolation can make the crossing look like a valley.", "The sums count the calculated bands' states within 1.2 eV of the band edges, with BoltzTraP2's limit on the Fermi function's argument (fd._FD_XMAX) set to 60. For the second set, our script finds the mean squared velocity at each energy in bins of 0.005 meV, on up to eight randomly shifted k-meshes.", "BoltzTraP2 interpolated the bands from 917 k-points that symmetry leaves distinct, and misses further points near the edges by about 2 meV. The crystal's lattice planes lie up to 9.5 Å apart, so each k-point near a band edge was put on a line of 16 across the zone, at right angles to those planes. As a check, the sums were repeated with lines of half as many, and with a Fourier series that is smoother from one line to the next, each time with other random shifts. That changes the given tables of Seebeck coefficients and conductivities by 1% or less, with a coefficient's size taken as at least 86 μV/K and at most 500."]}, "run_times": {"this_property": ["r²SCAN single point, 2 runs (8 atoms): 9 s (36 k-points) and 24 s (120 k-points) on 4 vCPUs (AMD EPYC).", "r²SCAN single point with band energies, 2 runs (8 atoms, 36 k-points): 11 s (bands at 18 k-points) and 29 s (bands at 72 k-points) on 4 vCPUs (AMD EPYC).", "r²SCAN+SOC single point with band energies, 4 runs (8 atoms, 36 k-points): from 13 s (bands at 8 k-points) to 44 s (bands at 122 k-points) on 16 vCPUs, summing to 2.0 min.", "Gaussian-process model of a hybrid's correction to the bands, 3 runs: 2 to 3 s each on 4 vCPUs (Intel Xeon), summing to 7 s.", "HSE06+SOC single point with band energies, 2 runs (8 atoms, 18 k-points, light settings): 58 s (bands at 12 k-points) and 68 s (bands at 18 k-points) on 16 vCPUs (AMD EPYC).", "r²SCAN+SOC single point with band energies, 5 runs (8 atoms, 36 k-points): from 96 s (bands at 137 k-points) to 2.0 min (bands at 138 k-points) on 16 vCPUs (Intel Xeon), summing to 8.9 min.", "BoltzTraP2, band interpolation and Boltzmann transport, 3 runs (8 atoms, 12 bands): from 11 s (479 irreducible k-points) to 17 s (917 irreducible k-points) on 4 vCPUs (AMD EPYC), summing to 41 s.", "BoltzTraP2, band interpolation and search for valleys (8 atoms, 12 bands, 236 irreducible k-points): 3 s on 4 vCPUs (AMD EPYC).", "Together these used 3.6 vCPU-hours."]}}